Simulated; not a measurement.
{"material": "amorphous Nb₀.₈Y₀.₂O₂.₃ on Si", "family": "amorphous insulators on silicon, germanium and other cubic channels", "design": {"channel": "Si", "host": "Nb", "guest": "Y", "share": 0.2, "nitrogen": 0}, "what": "one periodic stack of amorphous Nb₀.₈Y₀.₂O₂.₃ and Si(001), with two interfaces", "formula": "Nb27Y7O94Si88", "method": "A stack is periodic, with two abrupt interfaces on Si(001), and has no native oxide, interlayer, hydrogen or fixed charge. The insulator has just enough extra anions to take the electrons of the faces' cut bonds. The insulator was melted and quenched between the faces by the learned potential PET-MAD, with every mass set to 25 u, under restraints that keep the channel whole, its back bonds free of anions, the anions apart and the film unpolarised. Then r²SCAN relaxed it for up to about eight steps at one k-point, with the channel's inner planes held, and lined up the two sides by the potentials at their atoms. The insulator's edges are medians over 6 cells of the glass alone, which PET-MAD quenched and r²SCAN relaxed. They are from PBE0 with 1/ε∞ of exact exchange, in one snapshot of PET-MAD's zero-point and 300 K vibrations. The channel's edges are HSE06's at r²SCAN's lattice, with the valence edge raised as spin–orbit coupling raises r²SCAN's. The code is our DFT code, but for the channel's lattice and spin–orbit shift and the glass's ε∞, which are VASP's.", "check_against_measurements": {"summary": "This method failed its check, against internal photoemission from one group on 12 channels and photoemission from seven groups on silicon. Between channels, a change in the insulator's conduction edge over the channel's valence edge was 0.68 eV off (root mean square), where 0.5 was allowed and predicting no change gives 0.70. A change of insulator was 0.69 eV off for electrons, against 0.64, and 0.87 for holes, against 0.92. Without silica, both were about twice as far off as predicting no change. Against internal photoemission, the conduction edges of insulators other than silica lay 0.5 eV too low on silicon, on average, and 0.5 eV too high on germanium. Barriers for holes were 0.7 eV too high on average, and Al₂O₃'s and HfO₂'s on silicon 0.9 to 2.3 eV too high. Nine of the alloy channels weren't compared, SiGe among them. The channel's gap, which the barrier for electrons subtracts, is unchecked, as are the density, the permittivity and the bonds.", "properties": {}}, "caveats": ["The potential feels no long-range field, and it sets where the ions near the interface end up, and so the interface's dipole. Melting eight pairs again in r²SCAN moved their mean barriers by up to 0.7 eV, and the standard errors leave that out.", "A stack has a gap if r²SCAN gives it over 0.3 eV at its one k-point. The others are averaged in, and the mean is unsound if they are the majority.", "By our own rule, a cell is partly crystallised if its cations' strongest Bragg peak is over half a perfect crystal's. Glassy ones have 0.15 to 0.4 of it, and some lie between.", "The hybrid's gaps of these glasses can miss those of real films by about 2 eV either way. Silica's is 9.9 eV against a measured 8.9 (Afanas'ev and Stesmans, 2000)."], "this_stack": {"electron_barrier_ev": null, "hole_barrier_ev": null, "r2scan_gap_at_one_k_point_ev": 0.149}, "mean_of_all_stacks": {"electron_barrier_ev": null, "hole_barrier_ev": null, "percent_with_a_gap": 30.0}, "partly_crystallised": false, "strongest_bragg_peak_of_the_cations": 0.226, "mean_atom_of_the_channel_faces": {"bonds_to_insulator_anions": 2.062, "bonds_to_insulator_cations": 0.0, "bonds_along_the_face": 0.0, "share_with_under_four_bonds": 0.0}, "largest_force_left_ev_angstrom": 0.062, "quench_ps": 14.4, "structure_from_learned_potential": {"lattice_angstrom": [[10.88, 0.0, 0.0], [0.0, 10.88, 0.0], [0.0, 0.0, 35.146]], "sites_fractional": [["Si", 0.0204, 0.0099, 0.3878], ["Si", 0.2139, 0.2242, 0.3837], ["Si", 0.0228, 0.4939, 0.3923], ["Si", 0.2895, 0.8026, 0.387], ["Si", 0.4978, 0.9974, 0.3771], ["Si", 0.6973, 0.1977, 0.3906], ["Si", 0.5074, 0.5332, 0.3896], ["Si", 0.7212, 0.7365, 0.3911], ["Si", 0.1139, 0.3688, 0.3457], ["Si", 0.3674, 0.13, 0.3456], ["Si", 0.1312, 0.8807, 0.3471], ["Si", 0.3694, 0.6339, 0.3494], ["Si", 0.6168, 0.3723, 0.3546], ["Si", 0.8651, 0.1167, 0.3523], ["Si", 0.6298, 0.8679, 0.3449], ["Si", 0.8797, 0.6238, 0.356], ["Si", 0.9875, 0.2427, 0.3099], ["Si", 0.2497, 0.0016, 0.3073], ["Si", 0.9989, 0.7473, 0.3123], ["Si", 0.2472, 0.4997, 0.3107], ["Si", 0.4993, 0.256, 0.3103], ["Si", 0.7518, 0.9983, 0.3089], ["Si", 0.4977, 0.7469, 0.3085], ["Si", 0.7524, 0.4978, 0.3141], ["Si", 0.125, 0.125, 0.2709], ["Si", 0.375, 0.375, 0.2709], ["Si", 0.125, 0.625, 0.2709], ["Si", 0.375, 0.875, 0.2709], ["Si", 0.625, 0.125, 0.2709], ["Si", 0.875, 0.375, 0.2709], ["Si", 0.625, 0.625, 0.2709], ["Si", 0.875, 0.875, 0.2709], ["Si", 0.0, 0.0, 0.2322], ["Si", 0.25, 0.25, 0.2322], ["Si", 0.0, 0.5, 0.2322], ["Si", 0.25, 0.75, 0.2322], ["Si", 0.5, 0.0, 0.2322], ["Si", 0.75, 0.25, 0.2322], ["Si", 0.5, 0.5, 0.2322], ["Si", 0.75, 0.75, 0.2322], ["Si", 0.125, 0.375, 0.1935], ["Si", 0.375, 0.125, 0.1935], ["Si", 0.125, 0.875, 0.1935], ["Si", 0.375, 0.625, 0.1935], ["Si", 0.625, 0.375, 0.1935], ["Si", 0.875, 0.125, 0.1935], ["Si", 0.625, 0.875, 0.1935], ["Si", 0.875, 0.625, 0.1935], ["Si", 0.0, 0.25, 0.1548], ["Si", 0.25, 0.0, 0.1548], ["Si", 0.0, 0.75, 0.1548], ["Si", 0.25, 0.5, 0.1548], ["Si", 0.5, 0.25, 0.1548], ["Si", 0.75, 0.0, 0.1548], ["Si", 0.5, 0.75, 0.1548], ["Si", 0.75, 0.5, 0.1548], ["Si", 0.125, 0.125, 0.1161], ["Si", 0.375, 0.375, 0.1161], ["Si", 0.125, 0.625, 0.1161], ["Si", 0.375, 0.875, 0.1161], ["Si", 0.625, 0.125, 0.1161], ["Si", 0.875, 0.375, 0.1161], ["Si", 0.625, 0.625, 0.1161], ["Si", 0.875, 0.875, 0.1161], ["Si", 0.0016, 0.0004, 0.076], ["Si", 0.25, 0.2505, 0.0767], ["Si", 0.005, 0.4966, 0.0783], ["Si", 0.2523, 0.7483, 0.0774], ["Si", 0.5069, 0.9932, 0.0786], ["Si", 0.7516, 0.25, 0.0777], ["Si", 0.4997, 0.5021, 0.0756], ["Si", 0.7509, 0.7491, 0.0764], ["Si", 0.1293, 0.379, 0.0368], ["Si", 0.3826, 0.1209, 0.0426], ["Si", 0.1295, 0.8728, 0.0384], ["Si", 0.3771, 0.6309, 0.036], ["Si", 0.6299, 0.3763, 0.0384], ["Si", 0.8787, 0.1304, 0.0377], ["Si", 0.6278, 0.8733, 0.0365], ["Si", 0.8839, 0.6237, 0.0406], ["Si", 0.9796, 0.28, 0.999], ["Si", 0.2755, 0.9854, 0.0035], ["Si", 0.0242, 0.7267, 0.0005], ["Si", 0.2341, 0.5245, 0.9974], ["Si", 0.5262, 0.2216, 0.0045], ["Si", 0.7374, 0.0206, 0.0001], ["Si", 0.4786, 0.7776, 0.9957], ["Si", 0.7737, 0.4892, 0.0019], ["Nb", 0.6624, 0.1154, 0.7837], ["O", 0.9711, 0.5597, 0.6648], ["O", 0.0437, 0.8193, 0.4914], ["Nb", 0.8928, 0.2088, 0.7387], ["O", 0.5937, 0.7141, 0.6783], ["O", 0.7083, 0.481, 0.6594], ["O", 0.2574, 0.1113, 0.7409], ["O", 0.965, 0.6537, 0.4418], ["O", 0.1778, 0.4312, 0.6922], ["O", 0.7617, 0.7024, 0.6037], ["O", 0.5263, 0.4792, 0.9257], ["O", 0.5298, 0.8561, 0.7377], ["Y", 0.1917, 0.3042, 0.8505], ["Nb", 0.3923, 0.2281, 0.7562], ["Y", 0.1578, 0.6682, 0.6878], ["Nb", 0.7889, 0.4378, 0.8211], ["O", 0.9658, 0.7471, 0.8895], ["O", 0.949, 0.4076, 0.424], ["O", 0.5508, 0.2935, 0.7799], ["Nb", 0.8773, 0.743, 0.5621], ["Nb", 0.6684, 0.1215, 0.8922], ["O", 0.3747, 0.8869, 0.9845], ["O", 0.9852, 0.0815, 0.7142], ["O", 0.2497, 0.0355, 0.8913], ["O", 0.4668, 0.264, 0.7121], ["O", 0.5887, 0.5514, 0.7389], ["O", 0.6057, 0.642, 0.3978], ["O", 0.1511, 0.1145, 0.8272], ["O", 0.2608, 0.3029, 0.4204], ["O", 0.7164, 0.5665, 0.9676], ["O", 0.3443, 0.6587, 0.7098], ["O", 0.3099, 0.9208, 0.7966], ["O", 0.5118, 0.5954, 0.6099], ["Nb", 0.1345, 0.1142, 0.9232], ["O", 0.7967, 0.9711, 0.961], ["O", 0.2294, 0.7708, 0.428], ["O", 0.2561, 0.2725, 0.9105], ["O", 0.0365, 0.2124, 0.885], ["O", 0.7525, 0.8056, 0.4306], ["Nb", 0.8736, 0.8681, 0.4671], ["O", 0.1182, 0.1197, 0.3998], ["O", 0.6421, 0.1762, 0.8366], ["O", 0.3046, 0.8153, 0.8696], ["O", 0.5213, 0.7336, 0.9542], ["O", 0.0273, 0.2382, 0.9573], ["O", 0.8343, 0.3281, 0.6982], ["O", 0.1975, 0.5666, 0.4848], ["Nb", 0.4942, 0.6897, 0.73], ["O", 0.6172, 0.4544, 0.831], ["O", 0.7131, 0.1673, 0.7333], ["Nb", 0.3981, 0.364, 0.9267], ["O", 0.8318, 0.3873, 0.5113], ["Nb", 0.1999, 0.3287, 0.6523], ["O", 0.1649, 0.8853, 0.6949], ["O", 0.5916, 0.0931, 0.4003], ["O", 0.7497, 0.2287, 0.9222], ["O", 0.0565, 0.9016, 0.837], ["O", 0.3504, 0.4934, 0.5581], ["Y", 0.3731, 0.6417, 0.8421], ["O", 0.801, 0.0076, 0.8807], ["O", 0.7325, 0.7745, 0.9148], ["O", 0.9691, 0.8571, 0.5795], ["O", 0.3697, 0.3956, 0.6453], ["Y", 0.9544, 0.0815, 0.8423], ["O", 0.5296, 0.6723, 0.881], ["O", 0.8555, 0.3148, 0.8491], ["Nb", 0.4846, 0.8946, 0.7916], ["O", 0.81, 0.7809, 0.5154], ["O", 0.5196, 0.9003, 0.8424], ["Nb", 0.8113, 0.382, 0.4557], ["O", 0.0704, 0.33, 0.5407], ["Nb", 0.0209, 0.6179, 0.8581], ["Nb", 0.6499, 0.6277, 0.6383], ["O", 0.4006, 0.901, 0.3983], ["O", 0.6304, 0.123, 0.992], ["O", 0.1547, 0.5295, 0.414], ["O", 0.3047, 0.3838, 0.7596], ["O", 0.2962, 0.4686, 0.9591], ["O", 0.2987, 0.3512, 0.4932], ["O", 0.4536, 0.2657, 0.9664], ["Nb", 0.2773, 0.4485, 0.4497], ["O", 0.3634, 0.2377, 0.818], ["O", 0.0328, 0.3057, 0.7433], ["O", 0.7447, 0.24, 0.4331], ["O", 0.6767, 0.9538, 0.7898], ["O", 0.7947, 0.3725, 0.7722], ["O", 0.2099, 0.0649, 0.9705], ["Nb", 0.875, 0.8657, 0.9223], ["O", 0.2476, 0.6427, 0.6316], ["O", 0.8617, 0.1343, 0.7874], ["O", 0.1267, 0.625, 0.986], ["O", 0.4287, 0.5011, 0.4295], ["Nb", 0.6491, 0.6063, 0.9164], ["O", 0.9765, 0.9294, 0.4235], ["Y", 0.9059, 0.3528, 0.9123], ["O", 0.2097, 0.1531, 0.6637], ["Nb", 0.8935, 0.4194, 0.6542], ["O", 0.1028, 0.4206, 0.8074], ["O", 0.3756, 0.4348, 0.8609], ["O", 0.3165, 0.2184, 0.5647], ["Nb", 0.2144, 0.9499, 0.8414], ["O", 0.8904, 0.5801, 0.8224], ["O", 0.514, 0.2579, 0.8889], ["Nb", 0.1549, 0.0489, 0.7034], ["Y", 0.6415, 0.371, 0.7231], ["O", 0.972, 0.5909, 0.551], ["O", 0.8268, 0.01, 0.4817], ["O", 0.8581, 0.4058, 0.5982], ["Nb", 0.1395, 0.4394, 0.7569], ["O", 0.451, 0.7111, 0.7876], ["O", 0.7062, 0.4934, 0.4469], ["O", 0.1876, 0.4098, 0.6027], ["O", 0.8765, 0.3879, 0.9841], ["Nb", 0.3456, 0.5263, 0.611], ["Nb", 0.4996, 0.3206, 0.8386], ["Nb", 0.9358, 0.425, 0.5516], ["O", 0.4878, 0.0735, 0.7727], ["Nb", 0.1099, 0.6984, 0.4608], ["O", 0.1044, 0.5976, 0.7443], ["Nb", 0.2521, 0.3492, 0.5469], ["Y", 0.4699, 0.8571, 0.9033], ["O", 0.5636, 0.0257, 0.9184], ["O", 0.0201, 0.3057, 0.6473], ["O", 0.0479, 0.4801, 0.8873], ["O", 0.7699, 0.516, 0.8924], ["O", 0.954, 0.7845, 0.9643], ["O", 0.017, 0.9922, 0.917], ["O", 0.1705, 0.6427, 0.8373]]}, "structure_after_r2scan": {"lattice_angstrom": [[10.88, 0.0, 0.0], [0.0, 10.88, 0.0], [0.0, 0.0, 35.146]], "sites_fractional": [["Si", 0.0219, 0.0123, 0.3863], ["Si", 0.2145, 0.2251, 0.3815], ["Si", 0.0207, 0.5088, 0.3969], ["Si", 0.2944, 0.8021, 0.3857], ["Si", 0.4974, 0.9984, 0.3755], ["Si", 0.6977, 0.1973, 0.3881], ["Si", 0.5146, 0.5311, 0.3874], ["Si", 0.724, 0.7349, 0.3883], ["Si", 0.111, 0.3774, 0.3479], ["Si", 0.3668, 0.1299, 0.3443], ["Si", 0.1318, 0.8788, 0.3473], ["Si", 0.3719, 0.6325, 0.3492], ["Si", 0.6187, 0.3708, 0.353], ["Si", 0.8656, 0.1172, 0.3514], ["Si", 0.6294, 0.8685, 0.3441], ["Si", 0.8784, 0.6209, 0.3543], ["Si", 0.9908, 0.2464, 0.3104], ["Si", 0.2488, 0.0002, 0.3069], ["Si", 0.999, 0.7466, 0.3118], ["Si", 0.2469, 0.4994, 0.3107], ["Si", 0.499, 0.255, 0.3094], ["Si", 0.7521, 0.9983, 0.3083], ["Si", 0.4981, 0.7468, 0.3079], ["Si", 0.752, 0.4974, 0.3128], ["Si", 0.125, 0.125, 0.2709], ["Si", 0.375, 0.375, 0.2709], ["Si", 0.125, 0.625, 0.2709], ["Si", 0.375, 0.875, 0.2709], ["Si", 0.625, 0.125, 0.2709], ["Si", 0.875, 0.375, 0.2709], ["Si", 0.625, 0.625, 0.2709], ["Si", 0.875, 0.875, 0.2709], ["Si", 0.0, 0.0, 0.2322], ["Si", 0.25, 0.25, 0.2322], ["Si", 0.0, 0.5, 0.2322], ["Si", 0.25, 0.75, 0.2322], ["Si", 0.5, 0.0, 0.2322], ["Si", 0.75, 0.25, 0.2322], ["Si", 0.5, 0.5, 0.2322], ["Si", 0.75, 0.75, 0.2322], ["Si", 0.125, 0.375, 0.1935], ["Si", 0.375, 0.125, 0.1935], ["Si", 0.125, 0.875, 0.1935], ["Si", 0.375, 0.625, 0.1935], ["Si", 0.625, 0.375, 0.1935], ["Si", 0.875, 0.125, 0.1935], ["Si", 0.625, 0.875, 0.1935], ["Si", 0.875, 0.625, 0.1935], ["Si", 0.0, 0.25, 0.1548], ["Si", 0.25, 0.0, 0.1548], ["Si", 0.0, 0.75, 0.1548], ["Si", 0.25, 0.5, 0.1548], ["Si", 0.5, 0.25, 0.1548], ["Si", 0.75, 0.0, 0.1548], ["Si", 0.5, 0.75, 0.1548], ["Si", 0.75, 0.5, 0.1548], ["Si", 0.125, 0.125, 0.1161], ["Si", 0.375, 0.375, 0.1161], ["Si", 0.125, 0.625, 0.1161], ["Si", 0.375, 0.875, 0.1161], ["Si", 0.625, 0.125, 0.1161], ["Si", 0.875, 0.375, 0.1161], ["Si", 0.625, 0.625, 0.1161], ["Si", 0.875, 0.875, 0.1161], ["Si", 0.0017, 0.0007, 0.0759], ["Si", 0.2494, 0.2507, 0.0771], ["Si", 0.0039, 0.4975, 0.0784], ["Si", 0.2497, 0.7509, 0.0774], ["Si", 0.5065, 0.9927, 0.0789], ["Si", 0.7516, 0.25, 0.0775], ["Si", 0.4994, 0.5019, 0.0759], ["Si", 0.7508, 0.7489, 0.0767], ["Si", 0.1276, 0.3784, 0.0373], ["Si", 0.3791, 0.1186, 0.0433], ["Si", 0.1269, 0.8739, 0.0369], ["Si", 0.3757, 0.6322, 0.037], ["Si", 0.6283, 0.3759, 0.0381], ["Si", 0.879, 0.1303, 0.0371], ["Si", 0.6273, 0.8717, 0.0367], ["Si", 0.8829, 0.6244, 0.0405], ["Si", 0.9791, 0.2816, 0.9989], ["Si", 0.2765, 0.9848, 0.0026], ["Si", 0.0212, 0.7262, 0.9996], ["Si", 0.2302, 0.5276, 0.0], ["Si", 0.526, 0.216, 0.0065], ["Si", 0.7357, 0.0197, 0.0009], ["Si", 0.4773, 0.7766, 0.9969], ["Si", 0.7746, 0.4876, 0.0026], ["Nb", 0.668, 0.1131, 0.7836], ["O", 0.9817, 0.5506, 0.6649], ["O", 0.038, 0.792, 0.4862], ["Nb", 0.8973, 0.2064, 0.7377], ["O", 0.6116, 0.711, 0.676], ["O", 0.7202, 0.477, 0.6572], ["O", 0.2629, 0.0973, 0.7399], ["O", 0.9876, 0.6325, 0.4284], ["O", 0.1933, 0.4229, 0.6919], ["O", 0.7736, 0.6954, 0.6006], ["O", 0.5281, 0.4705, 0.9283], ["O", 0.5557, 0.8433, 0.7368], ["Y", 0.2016, 0.2925, 0.8473], ["Nb", 0.3961, 0.2129, 0.756], ["Y", 0.1671, 0.6635, 0.6858], ["Nb", 0.7996, 0.4361, 0.8167], ["O", 0.9551, 0.7564, 0.887], ["O", 0.9597, 0.4005, 0.4256], ["O", 0.5584, 0.2833, 0.7777], ["Nb", 0.884, 0.7347, 0.5574], ["Nb", 0.6705, 0.1279, 0.8908], ["O", 0.3768, 0.8867, 0.9838], ["O", 0.9953, 0.0811, 0.7137], ["O", 0.2399, 0.0609, 0.8862], ["O", 0.4677, 0.2494, 0.7112], ["O", 0.5925, 0.538, 0.7343], ["O", 0.6116, 0.6391, 0.3978], ["O", 0.147, 0.1154, 0.821], ["O", 0.2724, 0.2931, 0.4195], ["O", 0.7176, 0.5666, 0.9682], ["O", 0.3589, 0.6566, 0.7027], ["O", 0.3224, 0.9132, 0.7976], ["O", 0.5206, 0.5893, 0.6097], ["Nb", 0.1278, 0.1171, 0.9234], ["O", 0.7906, 0.9702, 0.9607], ["O", 0.2407, 0.7667, 0.4281], ["O", 0.2618, 0.2906, 0.9075], ["O", 0.0383, 0.2165, 0.8831], ["O", 0.7595, 0.8044, 0.428], ["Nb", 0.875, 0.8713, 0.4643], ["O", 0.1188, 0.1221, 0.3984], ["O", 0.6507, 0.173, 0.8356], ["O", 0.3101, 0.8357, 0.872], ["O", 0.5212, 0.7289, 0.9556], ["O", 0.0288, 0.2415, 0.9565], ["O", 0.8373, 0.3111, 0.6943], ["O", 0.2073, 0.5578, 0.4841], ["Nb", 0.5055, 0.6803, 0.7261], ["O", 0.6314, 0.4524, 0.8263], ["O", 0.7189, 0.1592, 0.7324], ["Nb", 0.3976, 0.3615, 0.932], ["O", 0.8396, 0.3669, 0.5111], ["Nb", 0.2182, 0.3222, 0.6517], ["O", 0.1689, 0.8783, 0.6922], ["O", 0.5915, 0.0938, 0.3983], ["O", 0.7497, 0.2353, 0.921], ["O", 0.0626, 0.902, 0.8365], ["O", 0.3573, 0.4932, 0.5567], ["Y", 0.3772, 0.6612, 0.8391], ["O", 0.8013, 0.01, 0.8809], ["O", 0.7209, 0.7773, 0.9136], ["O", 0.9809, 0.8475, 0.5728], ["O", 0.384, 0.3934, 0.6444], ["Y", 0.9573, 0.081, 0.8417], ["O", 0.5211, 0.657, 0.8834], ["O", 0.8597, 0.3165, 0.847], ["Nb", 0.4967, 0.8815, 0.7883], ["O", 0.811, 0.7795, 0.5127], ["O", 0.5241, 0.846, 0.8383], ["Nb", 0.8185, 0.3707, 0.4551], ["O", 0.0838, 0.3241, 0.5401], ["Nb", 0.0212, 0.6281, 0.8572], ["Nb", 0.6635, 0.6231, 0.6358], ["O", 0.4024, 0.9023, 0.3975], ["O", 0.6284, 0.1201, 0.9908], ["O", 0.1723, 0.5203, 0.4139], ["O", 0.3074, 0.3669, 0.7597], ["O", 0.2973, 0.4656, 0.9629], ["O", 0.3128, 0.3421, 0.4924], ["O", 0.4476, 0.25, 0.9677], ["Nb", 0.292, 0.4377, 0.4474], ["O", 0.3762, 0.2213, 0.817], ["O", 0.0329, 0.3104, 0.7419], ["O", 0.7456, 0.236, 0.4308], ["O", 0.6796, 0.9508, 0.7922], ["O", 0.803, 0.3664, 0.768], ["O", 0.2151, 0.063, 0.9678], ["Nb", 0.8663, 0.8665, 0.9221], ["O", 0.2521, 0.6386, 0.6287], ["O", 0.8655, 0.1301, 0.7863], ["O", 0.1244, 0.625, 0.9847], ["O", 0.4423, 0.4927, 0.4281], ["Nb", 0.6474, 0.6016, 0.9181], ["O", 0.9816, 0.9338, 0.4233], ["Y", 0.9076, 0.3586, 0.9113], ["O", 0.2219, 0.1454, 0.6627], ["Nb", 0.9059, 0.41, 0.653], ["O", 0.1103, 0.4217, 0.807], ["O", 0.3795, 0.4467, 0.8464], ["O", 0.3345, 0.2205, 0.5652], ["Nb", 0.2192, 0.955, 0.8402], ["O", 0.8969, 0.5809, 0.82], ["O", 0.5152, 0.2706, 0.8859], ["Nb", 0.1615, 0.0413, 0.7013], ["Y", 0.6441, 0.3566, 0.719], ["O", 0.9722, 0.577, 0.5471], ["O", 0.8274, 0.0106, 0.4807], ["O", 0.8687, 0.3953, 0.5979], ["Nb", 0.1479, 0.4356, 0.7566], ["O", 0.4472, 0.7006, 0.7805], ["O", 0.7234, 0.492, 0.4475], ["O", 0.1998, 0.4042, 0.6029], ["O", 0.8772, 0.3888, 0.9832], ["Nb", 0.3536, 0.5235, 0.6095], ["Nb", 0.5011, 0.3298, 0.836], ["Nb", 0.943, 0.4107, 0.5504], ["O", 0.496, 0.0616, 0.7707], ["Nb", 0.1239, 0.6814, 0.4569], ["O", 0.1244, 0.595, 0.7434], ["Nb", 0.2653, 0.3452, 0.5448], ["Y", 0.4849, 0.8491, 0.9043], ["O", 0.5568, 0.0315, 0.913], ["O", 0.0359, 0.3018, 0.6472], ["O", 0.0413, 0.4958, 0.8879], ["O", 0.7669, 0.5151, 0.8931], ["O", 0.9481, 0.7806, 0.9626], ["O", 0.0153, 0.9942, 0.9179], ["O", 0.1736, 0.6552, 0.8383]]}, "definitions": "The barrier for holes is the channel's valence edge less the insulator's, and that for electrons is the insulator's conduction edge less the channel's. By our own rule, the glass's valence edge passes over one filled level for every 20 anions, which in oxides usually puts it 0.2 to 0.7 eV under the highest, and with nitrogen can put it further. Its conduction edge passes over up to as many empty levels that are spread over fewer than ten atoms.", "notes_on_the_results": {"why_null": "Most of this design's stacks have no gap, so charge can cross their interfaces and pin the line-up. The mean barriers are left null, as are those of each stack with no gap."}, "run_times": ["r²SCAN and HSE06 on the channel's crystal in our DFT code (8 atoms): 26 s on 16 vCPUs (Intel Xeon).", "melt, quench and vibrations of the glass with PET-MAD, 6 runs (99 atoms): 2,454 to 2,585 s each on 4 vCPUs (AMD EPYC).", "r²SCAN relaxation of the glass in our DFT code, 6 runs (99 atoms): 217 to 1,347 s each on 16 vCPUs (AMD EPYC, Intel Xeon).", "levels of the glass in our DFT code, once with HSE06 and twice with dielectric-dependent PBE0, 6 runs (99 atoms): 314 to 1,065 s each on 16 vCPUs (AMD EPYC, Intel Xeon).", "melt and quench of the insulator on the channel with PET-MAD, 10 runs (216 atoms): 656 to 1,357 s each on 16 vCPUs (AMD EPYC, Intel Xeon).", "r²SCAN relaxation of the stack in our DFT code, 10 runs (216 atoms): 137 to 649 s each on 16 vCPUs (AMD EPYC, Intel Xeon)."]}